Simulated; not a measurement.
{"material": "Pn-3m SiC₂N₄(100), distorted by relaxation, on Pm-3m RuAl(100)", "what": "A dielectric film's permittivity, and the inverse capacitance of its ideal interface, calculated in r²SCAN+rVV10", "check_against_measurements": "The interface capacitance from this method failed its check against measurements, so it is only an ideal, abrupt interface's and shouldn't be taken for a real device's. On six measured capacitors it did worse than guessing, being about 60 m²/F too low for two of amorphous Al₂O₃, for which sapphire stood in, and from 7 too low to 9 too high for the others. The permittivities were far better than guessing, but also missed the bars that were set beforehand: the static one through a few crystals with soft modes, and the electronic one narrowly.", "cell": {"method": "Both lattices are from r²SCAN+rVV10 in VASP, and the electrode is strained to fit the film. This is the pair's smallest fit, whose faces needn't be those that would grow. The learned potential PET-MAD, with D3's dispersion, relaxed 32 placings and chose the endings and how the two lie. r²SCAN+rVV10 in our DFT code then relaxed the stack to 0.01 eV/Å, within any symmetry that it nearly had, and with the electrode's last 3 Å held where that potential left it. The DFT runs have no spin. It wasn't searched for unstable modes, and nothing tests whether the two would react.", "film": {"bulk_lattice_lengths_A": [6.639, 6.639, 6.639], "atoms": 56, "thickness_between_outer_atoms_A": 20.8, "plane_at_the_interface_before_relaxing": "1 N"}, "electrode": {"bulk_lattice_lengths_A": [2.979, 2.979, 2.979], "atoms": 40, "thickness_between_outer_atoms_A": 10.3, "plane_at_the_interface_before_relaxing": "5 Ru", "strain_in_the_plane": "−0.3% and −0.3%"}, "shortest_distance_across": "1.96 Å, from the electrode's Ru to the film's N"}, "warnings": ["Some of these results are doubtful; see the notes after them."], "definitions": "The permittivity is along the film's normal. For a film of thickness t, 1/C per area is t/(ε ε₀) plus this one interface's inverse capacitance, and a capacitor's other interface adds its own. t counts from where the film would begin if all its atoms had the density of its middle, and each Å by which that plane is moved into the film adds 11.29/ε m²/F. A negative value only means that the film acts thinner than t. The added oxide thickness is the same quantity in Å of SiO₂. The electrode's imperfect screening is included. A small part of that, the Fermi level's rise within its bands, was worked out from its levels outside the program. Here t counts from 0.07 Å above the electrode's highest atom. Our DFT code's own output counts t from the input's dielectric_boundary, midway between the two sides, and lacks that small part, so it prints another value.", "with_relaxed_ions": {"method": "r²SCAN+rVV10, with electrons drawn in by a charged sheet over the film. The ions relax in its field, at 0 K, with the film free along its normal and in shear but clamped in its plane. Constant forces cancel those that the first relaxation left.", "program": "our DFT code", "no_value": "The gate changed the filling of the film's own levels by more than our limit, which is 2% of the added carriers. That says nothing of a real stack's leakage, since this functional's gaps are too narrow and the levels may belong to the film's cut faces."}, "with_frozen_ions": {"method": "r²SCAN+rVV10, on 4×4 k-points with 0.15 eV of Gaussian smearing. A charged sheet over the film draws in 3×10¹² electrons per cm², and the values come from a straight line through the potential's change in the film. The ions are frozen.", "program": "Our DFT code (PAW, 500 eV)", "known_error": "The permittivity was 5% too high on average, against 36 measured crystals. This inverse capacitance wasn't compared with measurements. A k-mesh twice as fine moved it by up to 0.3 m²/F on ten electrodes. VASP repeated it within 0.5 on five of the six stacks that had a value in both codes.", "warnings": ["Some of these results are doubtful; see the notes after them."], "errors_from_the_lines_bend_and_any_leak_alone": {"permittivity": 0.03, "inverse_capacitance_m2_per_F": 0.7}, "electronic_permittivity": 2.38, "inverse_interface_capacitance_m2_per_F": -7.4, "added_oxide_thickness_A": -2.5, "notes_on_the_results": {"warnings": ["The gate stack's results may be inaccurate because the permittivity varies by 1.3% near the middle of the film. Use a thicker film of one material."]}}, "bulk_crystal": {"method": "The dielectric response of the film's bulk crystal in r²SCAN+rVV10, along the film's normal, at 0 K and in a fixed cell", "program": "our DFT code", "known_error": "Against measurements, the electronic value was 5% too high on average (41 crystals). The static one was a median of 5% off (43), but up to 60% too high where a mode is soft, and over three times too high in rutile.", "why_null": "The crystal has an unstable mode at 0 K, and so no static permittivity.", "pressure_at_this_lattice_GPa": -0.1, "static_permittivity": null, "electronic_permittivity": 2.49}, "structure": {"about": "As relaxed above. The first 56 atoms are the film's.", "cell_in_the_plane_A": [[6.639, 0.0], [0.0, 6.639]], "symbols": "N C N Si N N C C N N Si N N C C N N Si N N C C N N Si N N C C N N Si N N C C N N Si N N C C N N Si N N C C N N Si N C N Al Ru Al Ru Al Ru Al Ru Al Ru Al Ru Al Ru Al Ru Al Ru Al Ru Al Ru Al Ru Al Ru Al Ru Al Ru Al Ru Al Ru Al Ru Al Ru Al Ru", "positions_A": "6.48 -0.15 37.93; 6.12 0.93 37.63; 5.82 2.13 37.25; 4.59 2.83 36.52; 3.12 2.17 36.16; 4.67 4.41 36.06; 2.19 1.67 35.58; 5.16 5.36 35.50; 1.28 1.14 35.01; 5.52 6.33 34.88; -0.08 0.76 34.11; 5.68 2.18 33.80; 0.43 6.70 32.65; 4.77 2.71 33.20; 1.06 5.72 32.31; 3.85 3.33 32.72; 1.62 4.73 31.91; 2.94 3.83 31.38; 2.37 2.49 30.57; 3.89 4.75 30.34; 1.97 1.52 29.98; 4.84 5.37 29.93; 1.63 0.51 29.41; 5.74 6.04 29.52; 0.45 -0.32 28.54; 6.62 0.60 27.19; 1.08 4.85 28.01; 5.94 1.53 26.84; 1.99 4.19 27.60; 5.34 2.49 26.42; 2.87 3.44 27.23; 3.89 3.19 25.90; 3.16 2.18 24.77; 4.23 4.67 25.18; 2.29 1.41 24.44; 4.88 5.52 24.63; 1.48 0.58 24.08; 5.46 6.44 24.11; 0.07 0.42 23.17; 6.27 1.95 22.58; 0.36 6.01 21.87; 5.40 2.68 22.19; 1.25 5.25 21.56; 4.57 3.49 21.85; 2.08 4.45 21.23; 3.45 3.71 20.61; 3.04 2.20 19.97; 4.16 4.71 19.43; 2.27 1.39 19.52; 4.89 5.56 18.98; 1.55 0.53 19.06; 5.59 6.43 18.48; 0.62 6.38 17.83; 1.00 4.65 17.93; 1.97 4.13 17.12; 2.61 2.94 17.18; 0.87 6.16 6.00; 1.54 1.51 7.27; 0.87 6.16 8.83; 1.54 1.52 10.31; 0.87 6.15 11.78; 1.57 1.51 13.30; 0.80 6.12 14.71; 1.67 1.42 16.33; 2.20 3.51 6.00; 2.86 5.50 7.27; 2.20 3.51 8.83; 2.86 5.50 10.31; 2.20 3.51 11.79; 2.83 5.52 13.29; 2.19 3.56 14.74; 2.86 5.67 16.25; 4.86 4.84 6.00; 5.52 0.19 7.27; 4.86 4.83 8.83; 5.52 0.18 10.30; 4.85 4.83 11.78; 5.52 0.18 13.23; 4.79 4.90 14.69; 5.50 0.12 16.24; 6.18 2.18 6.00; 0.21 4.17 7.27; 6.18 2.18 8.83; 0.21 4.17 10.31; 6.19 2.17 11.78; 0.19 4.13 13.32; 6.27 2.02 14.73; 6.53 4.03 16.26; 3.53 0.85 6.00; 4.19 2.84 7.27; 3.53 0.85 8.83; 4.20 2.84 10.31; 3.53 0.86 11.77; 4.21 2.86 13.29; 3.61 0.91 14.67; 4.35 2.83 16.27"}, "notes_on_the_results": {"warnings": ["In the film's middle, bonds have changed by 0.01 Å rms and the spacing by −17.4%. So it is no longer quite the named crystal."]}, "run_times": ["structure search with the learned potential PET-MAD and D3 (96 atoms): 555 s on 16 vCPUs (AMD EPYC).", "r²SCAN+rVV10 relaxation of the stack in our DFT code (96 atoms): 1,195 s on 16 vCPUs (AMD EPYC).", "r²SCAN+rVV10 gating of the stack with frozen ions in our DFT code (96 atoms): 329 s on 16 vCPUs (AMD EPYC).", "r²SCAN+rVV10 gating of the stack with relaxed ions in our DFT code (96 atoms): 1,888 s on 32 vCPUs (AMD EPYC).", "r²SCAN+rVV10 dielectric response of the bulk crystal in our DFT code (14 atoms): 50 s on 16 vCPUs (AMD EPYC)."]}